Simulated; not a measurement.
{"formula": "Na3AlS3", "space_group": "P2_1/c", "property": "Bader charges", "method": {"name": "r²SCAN, with Bader's analysis of the density", "program": "our DFT code", "known_error": "In our tests on over 100 crystals, our DFT code's and VASP's mean charges of an element differed by 0.01 e in the median, and by about 0.3 e at most, in perchlorates, where our DFT code's match a calculation with all the electrons."}, "notes": ["A Bader charge is not an oxidation state: in a salt it's usually smaller, and in an alloy it also counts how the atoms share the space.", "Our own script averages the atoms' charges, and gives any maximum of the density on a bond between two like atoms of a non-metal or metalloid to those atoms.", "The remaining notes are on the crystal's structure and ground state.", "The gap in r²SCAN is typically 20 to 30% too narrow, by our tests."], "values": {"mean_charges_e": {"Na": 0.86, "Al": 2.34, "S": -1.64}, "mean_basin_volumes_Å3": {"Na": 9.9, "Al": 5.0, "S": 40.2}}, "structure": {"cell": {"a": 7.156, "b": 6.866, "c": 14.49, "beta": 119.14}, "sites": [["Na", "4e", 0.0678, 0.0347, 0.2904], ["Na", "4e", 0.2689, 0.5091, 0.6136], ["Na", "4e", 0.3035, 0.0093, 0.6002], ["Al", "4e", 0.3366, 0.6384, 0.4192], ["S", "4e", 0.0542, 0.7476, 0.9263], ["S", "4e", 0.3438, 0.7362, 0.2752], ["S", "4e", 0.3528, 0.1963, 0.9307]], "relaxed_in": "r²SCAN", "starting_structure": "a calculated one from the Materials Cloud three-dimensional crystals database, as copied in the data set Massive Atomic Diversity"}, "ground_state": {"method": "r²SCAN", "program": "our DFT code", "energy_above_hull_meV_per_atom": 0, "magnetic_order": "none"}, "run_times": {"this_property": ["Our DFT code, r²SCAN single point with Bader charges (28 atoms, 64 k-points): 23 s on 16 vCPUs (AMD EPYC)."]}}